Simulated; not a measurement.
{"formula": "C3H7O2N", "space_group": "P-1", "property": "relaxed structure and formation energy", "method": {"name": "r²SCAN+rVV10", "program": "dft", "known_error": "On molecular and organic crystals with hydrogen in our tests, none with a Hubbard U, it put 14 formation energies 0.1 eV per atom below their measured enthalpies, and made volumes 5% too small, on average. Its competing phases and elements may have used any of our builds. Put on one zero, their energies agreed within 0.13 meV per atom in nine of ten, but about one magnetic run in fifty ended in another state."}, "notes": ["The hull is built from a list of measured and predicted phases of these elements, in the same method. Most of those were relaxed by a learned potential and then loosely by DFT, which in a few left the potential's cell as it was.", "The formation energy leaves out zero-point energy, which matters with so much hydrogen, and in our tests those of compounds rich in N–H bonds lay 0.06 to 0.19 eV per atom below their measured enthalpies.", "The cohesive energy is relative to free atoms, and not to free molecules.", "An organic compound can lie far above the hull and still keep, since its bonds change only over high barriers.", "A label such as C1 counts that element's sites, in the structure's order.", "The formation energy is relative to graphite, H₂ molecules, O₂ molecules and N₂ molecules.", "In a crystal of molecules, the gap in r²SCAN+rVV10 was typically 35 to 45% narrower than by G₀W₀ in our tests."], "values": {"formation_energy_eV_per_atom": -0.502, "energy_above_hull_meV_per_atom": 107, "cohesive_energy_eV_per_atom": 4.35, "band_gap_eV": 6.34, "gap_is_direct": false, "least_direct_gap_eV": 6.43, "density_g_per_cm3": 1.31, "volume_Å3_per_atom": 8.66, "magnetic_order": "none", "dimensions_of_bonding": 0, "is_polar": false, "nearest_neighbours_Å": {"H–N": 1.01, "C–H": 1.09, "C–O": 1.24}, "neighbours": {"C1": "2 O at 1.24 and 1.34 Å and 1 N at 1.34 Å", "C2": "3 H at 1.09 Å and 1 C at 1.51 Å", "C3": "2 H at 1.09 Å (108° apart), 1 O at 1.45 Å and 1 C at 1.51 Å (O–C–C 107°)", "H1, H2, H4, H5 and H6": "1 C at 1.09 Å", "H3 and H7": "1 N at 1.01 to 1.02 Å, facing 1 O at 1.89 Å (N–H···O 154 to 175°)", "O1": "2 C at 1.34 and 1.45 Å (116° apart)", "O2": "1 C at 1.24 Å", "N": "2 H at 1.01 and 1.02 Å (119° apart) and 1 C at 1.34 Å"}, "lowest_mixture_of_other_formulas": [{"formula": "NH3·H2O", "space_group": "Pbca", "share_of_atoms": 0.538, "formation_energy_eV_per_atom": -0.675}, {"formula": "H2O", "space_group": "R-3", "share_of_atoms": 0.231, "formation_energy_eV_per_atom": -1.067, "structure_is_from": "the Materials Project"}, {"formula": "C", "share_of_atoms": 0.231}], "energy_above_that_mixture_meV_per_atom": 107}, "measured": ["Measured at an unlisted temperature: a = 5.023 Å, b = 7.044 Å, c = 7.763 Å, α = 77.53°, β = 77.42° and γ = 77.68° (Bracher and Small, Acta Crystallographica, 1967; COD 5000172). The relaxed volume is 12.6% smaller. In the measured cell, the relaxed fractional coordinates put the farthest atom 0.71 Å from its measured place.", "The measured lattice energy is 84.9 ± 6.4 kJ/mol, for a static lattice, without vibrations (assessed by Shi et al., arXiv:2603.02180, 2026).", "The measured enthalpy of sublimation is 77.7 kJ/mol, at 265 K, by torsion and mass effusion (quoted by Della Pia et al., arXiv:2402.13059, 2024).", "Measured: formation enthalpy -517.1 kJ/mol, or -0.4123 eV/atom.", "Measured: formation enthalpy -517.1 kJ/mol.", "Measured: volume 9.91 Å³/atom (diffraction)."], "structure": {"cell": {"a": 4.925, "b": 7.042, "c": 7.027, "alpha": 79.57, "beta": 72.49, "gamma": 77.51}, "sites": [["C", "2i", 0.0402, 0.2712, 0.3417], ["C", "2i", 0.0755, 0.2159, 0.8589], ["C", "2i", 0.173, 0.4075, 0.7622], ["H", "2i", -0.082, 0.2315, 0.0049], ["H", "2i", -0.0228, 0.1606, 0.7647], ["H", "2i", 0.2655, 0.0134, 0.4296], ["H", "2i", 0.2744, 0.4622, 0.855], ["H", "2i", 0.2613, 0.1073, 0.8823], ["H", "2i", 0.3252, 0.3965, 0.6138], ["H", "2i", 0.4692, 0.2007, 0.3275], ["O", "2i", 0.0837, 0.4525, 0.2583], ["O", "2i", 0.2023, 0.7754, 0.5977], ["N", "2i", 0.2857, 0.1473, 0.3481]], "relaxed_in": "r²SCAN+rVV10", "before_relaxation": {"source": "a measured one from the Crystallography Open Database", "space_group": "P-1", "cell": {"a": 5.023, "b": 7.044, "c": 7.763, "alpha": 77.53, "beta": 77.42, "gamma": 77.68}, "sites": [["C", "2i", 0.002, 0.2827, 0.3463], ["C", "2i", 0.1431, 0.2091, 0.8641], ["C", "2i", 0.2288, 0.4023, 0.7747], ["H", "2i", 0.041, 0.2, 0], ["H", "2i", 0.124, 0.134, 0.75], ["H", "2i", 0.246, 0.033, 0.45], ["H", "2i", 0.258, 0.467, 0.89], ["H", "2i", 0.324, 0.094, 0.917], ["H", "2i", 0.375, 0.4, 0.646], ["H", "2i", 0.417, 0.216, 0.342], ["O", "2i", 0.0266, 0.4642, 0.2637], ["O", "2i", 0.2188, 0.7748, 0.6075], ["N", "2i", 0.2428, 0.1666, 0.3757]]}}, "notes_on_the_results": {"notes": ["DFT reaches this structure both by itself and after a learned potential has taken the relaxation's first steps. No distortion of lower symmetry was looked for, except any that an order of spins or orbitals brings, so the crystal may be unstable against one.", "Its volume ends 13% smaller and its cell's c ends 9% shorter than in the measured structure from which it began. The calculation leaves out thermal and zero-point expansion.", "The strongest bonds, judged by their lengths, form separate C₃H₇O₂N groups, and the shortest contact between those is H–O at 1.89 Å. Between atoms other than H it is O–N at 2.84 Å.", "Another structure of this formula, a measured one (COD 4501605) in space group Pna2_1, made of separate C₃H₇O₂N molecules whose atoms are bonded differently, lies 32 meV per atom below the crystal. That structure has a formation energy of −0.534 eV per atom and 7.7 Å³ per atom, and is listed with 52 atoms in its primitive cell. On its own mesh of k-points, that structure's gap is 5.6 eV in r²SCAN+rVV10.", "No moments survive from a start with parallel spins.", "The band gap is indirect, from the zone-boundary point k = (0, 0.5, 0.5) to a point near k = (−0.11, 0.02, 0.22). The least direct gap lies at a point near k = (0.01, 0.16, 0.45). Here k is in the reciprocal axes of the conventional cell."]}, "run_times": {"relaxation_and_ground_state": ["The learned potential PET-MAD, first guess at the structure, which DFT may not use (26 atoms): 26 s on 4 vCPUs (AMD EPYC).", "r²SCAN+rVV10 single point, 2 runs (26 atoms, 45 k-points, spin-polarised): 6 to 7 s each on 16 vCPUs (AMD EPYC).", "r²SCAN+rVV10 relaxation, 5 runs (26 atoms): from 7 s (60 k-points, 2 steps) to 30 s (45 k-points, 19 steps) on 16 vCPUs (AMD EPYC), summing to 68 s.", "r²SCAN+rVV10 single point with band energies, 3 runs (26 atoms, 60 k-points): from 5 s (bands at 45 k-points) to 8 s (bands at 186 k-points) on 16 vCPUs (AMD EPYC), summing to 19 s.", "Together these used 28 vCPU-minutes."]}}